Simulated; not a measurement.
{"formula": "YFe4Ni8", "space_group": "I4/mmm", "property": "magnetic ground state among collinear orders", "method": {"name": "r²SCAN", "program": "dft", "known_error": "On metals of V to Ni other than oxides and halides in our tests, it told rightly whether a magnet has a net moment or is an antiferromagnet in 82 of 96, made strong magnets' net moments 14% too large on average, and gave moments to 13 of 22 that have no magnetic order. Its competing phases and elements may have used any of our builds. Put on one zero, their energies agreed within 0.13 meV per atom in nine of ten, but about one magnetic run in fifty ended in another state."}, "notes": ["The moments are spins alone, and a site's is that within a sphere whose radius is about 0.4 of its atom's shortest bond.", "A label such as Ni1 counts that element's sites, in the structure's order.", "Moments that are too large can reverse the polarisation's sign, as they do in iron.", "r²SCAN puts the magnetic metals Cr, Fe and Co too low in energy beside many of their compounds, so one that has been made can seem unstable, most of all where that element is among its competing phases.", "In our tests r²SCAN made most magnetic metals' net moments too large, a few by over half. A weak moment can be several times too large, and even a large one may not be real."], "caution": "Some of these results are doubtful; see the notes after them.", "values": {"magnetic_order": "ferromagnetic", "kind_of_order_is_decided_in_this_method": true, "net_moment_μB_per_formula_unit": 16.54, "magnetisation_T": 1.2, "site_moments_μB": {"Y": -0.17, "Fe": 2.87, "Ni1": 0.83, "Ni2": 0.8}, "spin_polarisation_at_fermi_level_percent": -69, "list_of_orders": [{"order": "parallel spins", "energy_meV_per_magnetic_atom": 0}, {"order": "spins opposed in none of the Fe–Fe pairs at 2.34 Å, 1/4 at 4.15 Å and half at 5.87 Å", "energy_meV_per_magnetic_atom": 35}, {"order": "spins opposed in none of the Fe–Fe pairs at 2.34 Å, half at 4.15 Å and half at 5.87 Å", "energy_meV_per_magnetic_atom": 57}, {"order": "spins opposed in none of the Fe–Fe pairs at 2.34 Å, half at 4.15 Å and all at 5.87 Å", "energy_meV_per_magnetic_atom": 64}, {"order": "spins opposed in all of the Fe–Fe pairs at 2.34 Å, none at 4.15 Å and none at 5.87 Å", "energy_meV_per_magnetic_atom": 153}]}, "structure": {"cell": {"a": 8.3, "c": 4.682}, "sites": [["Y", "2a", 0, 0, 0], ["Fe", "8f", 0.25, 0.25, 0.25], ["Ni", "8i", 0.3543, 0, 0], ["Ni", "8j", 0.2735, 0.5, 0]], "relaxed_in": "r²SCAN", "starting_structure": "a calculated one from the Alexandria database"}, "ground_state": {"method": "r²SCAN", "program": "dft", "energy_above_hull_meV_per_atom": 79}, "notes_on_the_results": {"notes": ["By their coarse meshes of k-points, the list's energies can be several meV off.", "The polarisation is averaged over about 0.1 eV, and is negative since it favours the minority spin.", "This is the lowest state found from 13 collinear starts. The list's distances and energies, per Fe or Ni atom, are from rougher runs with fewer k-points, on the structure relaxed from parallel spins. With the two compared states relaxed and with the full k-points, the best other state of short period (spins opposed in none of the pairs at 2.34 Å, half at 4.15 Å and all at 5.87 Å) lies 63 meV per Fe or Ni atom higher. An order that turns over less often, as with two layers up and two down, or unevenly, as with one spin in four, lies closer to parallel spins, at +35 meV per Fe or Ni atom in the rougher runs, but isn't counted as the best other state. At least one more order whose period is longer than the shortest in its direction lies closer too, and isn't counted either. The list leaves out further states, from +96 up."]}}